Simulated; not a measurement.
{"formula": "Cu2Au8Sn", "space_group": "Cmmm", "property": "electric field gradients and quadrupole couplings", "method": {"name": "r²SCAN", "program": "dft", "known_error": "These runs use's own PAW data, which differ from the ground state's."}, "notes": ["The gradients are for atoms at rest. Vzz is the tensor's principal value of largest size. A coupling is the size of eQVzz/h, for the isotope's tabulated quadrupole moment Q (Stone, IAEA, INDC(NDS)-0833, 2021). A site's number counts its element's sites in the structure's order.", "Spin–orbit coupling is left out, which can move the gradients at and beside Au and Sn. In our tests it moved some heavy elements' by next to nothing, and Bi's in Bi₂Se₃ by over half."], "caution": "Some of these results are doubtful; see the notes after them.", "values": {"sites": {"Cu": {"Vzz_1e21_V_per_m2": 1.09, "asymmetry": 0.82, "isotope": "63Cu", "quadrupole_coupling_size_MHz": 5.82, "highest_NQR_line_MHz": 3.22}, "Au1": {"Vzz_1e21_V_per_m2": 6.81, "asymmetry": 0.26, "Vzz_axis": "along b", "isotope": "197Au", "quadrupole_coupling_size_MHz": 90.0, "highest_NQR_line_MHz": 45.5}, "Au2": {"Vzz_1e21_V_per_m2": 11.2, "asymmetry": 0.75, "Vzz_axis": "along a", "isotope": "197Au", "quadrupole_coupling_size_MHz": 148, "highest_NQR_line_MHz": 80.6}, "Au3": {"Vzz_1e21_V_per_m2": -8.95, "asymmetry": 0.01, "Vzz_axis": "at 40° to its shortest bond (to Cu)", "isotope": "197Au", "quadrupole_coupling_size_MHz": 118, "highest_NQR_line_MHz": 59.2}, "Sn": {"Vzz_1e21_V_per_m2": 11.7, "asymmetry": 0.72}}}, "structure": {"cell": {"a": 8.281, "b": 11.184, "c": 4.149}, "sites": [["Cu", "4i", 0, 0.1104, 0], ["Au", "4h", 0.1652, 0, 0.5], ["Au", "4j", 0, 0.2442, 0.5], ["Au", "8p", 0.1792, 0.3614, 0], ["Sn", "2c", 0.5, 0, 0.5]], "relaxed_in": "r²SCAN", "starting_structure": "a calculated one from the Alexandria database"}, "ground_state": {"method": "r²SCAN", "program": "dft", "energy_above_hull_meV_per_atom": 71, "magnetic_order": "none"}, "notes_on_the_results": {"notes": ["At Au1, a coarser mesh of k-points changes the gradient by 9%.", "By Löwdin's projections in the DFT code, Au1's d orbitals hold 9.73 electrons, and dxy + dx²−y² − (dxz + dyz)/2 − dz² is −0.05, with z along the axis of Vzz; Au2's d orbitals hold 9.76 electrons, and dxy + dx²−y² − (dxz + dyz)/2 − dz² is −0.06, with z along the axis of Vzz; Au3's d orbitals hold 9.75 electrons, and dxy + dx²−y² − (dxz + dyz)/2 − dz² is 0.00, with z along the axis of Vzz. These counts move charge from anions to cations, so they compare only between sites with like neighbours, and to about 0.03 electron. A positive imbalance makes Vzz more positive, but uneven p orbitals, which aren't counted, often outweigh it.", "The gradient at Au1, Au2 and Au3 is less sure than the known error says. Those of linear gold(I) were 11 to 38% too small, and those of square-planar gold(III) up to 1.9 mm/s off, most of all where the measured one is near zero.", "At Cu and Sn, a coarser mesh of k-points may change the gradient by up to a quarter, or by 0.04 × 10²¹ V/m² where it is small.", "Where the asymmetry is near 1, Vzz's sign and axis say little."]}, "run_times": {"this_property": ["r²SCAN single point with electric field gradients (11 atoms, 960 k-points): 3.2 min on 4 vCPUs (Intel Xeon).", "r²SCAN single point with electric field gradients on a coarser k-mesh as a check (11 atoms, 432 k-points): 29 s on 4 vCPUs (Intel Xeon).", "r²SCAN single point (11 atoms, 432 k-points): 1.9 min on 4 vCPUs (Intel Xeon).", "Together these used 23 vCPU-minutes."]}}